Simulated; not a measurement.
{"formula": "Ba3Fe2GaO9", "space_group": "P-3m1", "property": "plasma frequency and Fermi velocity", "method": {"name": "r²SCAN+U (U = 2.5 eV on Fe)", "program": "The DFT code and BoltzTraP2 26.3.1", "known_error": "In our tests on 28 metals, its plasma frequencies missed the measured ones by 13% in the median and were mostly too high, most of all in the magnets Fe and FeSn, at 1.7 and 2.6 times the measured."}, "notes": ["BoltzTraP2 interpolated the bands from 885 irreducible k-points. The sums over the Fermi surface are at 300 K, without spin–orbit coupling. The plasma frequency is Drude's, unscreened. All electrons are taken to have one mean free path λ, which isn't calculated. Correlations that make electrons heavier are left out.", "These figures depend on the U, and this method can leave a real Mott insulator metallic.", "These are the figures of the magnetic order that is given, and can change much with that order.", "The remaining notes are on the crystal's structure and ground state.", "r²SCAN+U can choose the wrong magnetic order, or give one to a crystal that really has none."], "caution": "The crystal's structure or ground state is in some doubt; see the notes after the results.", "structure": {"cell": {"a": 5.601, "c": 6.865}, "sites": [["Ba", "1a", 0, 0, 0], ["Ba", "2d", "1/3", "2/3", 0.3324], ["Fe", "2d", "1/3", "2/3", 0.83], ["Ga", "1b", 0, 0, 0.5], ["O", "3e", 0.5, 0, 0], ["O", "6i", 0.1691, 0.8309, 0.6706]], "relaxed_in": "r²SCAN+U (U = 2.5 eV on Fe)", "starting_structure": "a calculated one from the Alexandria database"}, "values": {"plasma_frequency_eV": 1.76, "rms_fermi_velocity_1e5_m_per_s": 2.23, "resistivity_times_mean_free_path_1e-16_ohm_m2": 42.4, "lowest_plasma_frequency_eV": 1.6, "highest_plasma_frequency_eV": 1.83, "resistivity_times_mean_free_path_along_best_axis_1e-16_ohm_m2": 38.6, "resistivity_times_mean_free_path_along_worst_axis_1e-16_ohm_m2": 52.8, "spin_polarisation_of_current_percent": 88}, "ground_state": {"method": "r²SCAN+U", "program": "dft", "energy_above_hull_meV_per_atom": 94, "magnetic_order": "ferromagnetic"}, "notes_on_the_results": {"notes": ["The plasma frequency is 1.83 eV in the ab plane and 1.60 along c, with a root mean square of 1.76.", "The resistivity times λ is 38.6 × 10⁻¹⁶ Ω m² in the ab plane and 52.8 along c, with a harmonic mean of 42.4.", "The mean plasma frequency is 1.70 eV for the majority spin and 0.43 eV for the minority spin, which add in squares. In these sums the two spins have 0.20 and 0.10 states per eV and atom, with root-mean-square velocities of 2.63 and 0.96 × 10⁵ m/s. With one relaxation time, the current's spin polarisation is 88%, in favour of the majority spin.", "The remaining notes are on the crystal's structure and ground state.", "The crystal comes out as a metal with its U, which suits insulators: a U favours moments, and an order of charges or orbitals that would open a gap can be missed."]}, "run_times": {"this_property": ["r²SCAN+U single point with band energies, 8 runs (15 atoms, 486 k-points, spin-polarised): from 23 s (bands at 60 k-points) to 43 s (bands at 320 k-points) on 16 vCPUs (AMD EPYC), summing to 4.5 min.", "BoltzTraP2, band interpolation and Boltzmann transport, 4 runs (15 atoms): from 4 s (16 bands, 60 irreducible k-points) to 8 s (16 bands, 885 irreducible k-points) on 4 vCPUs (AMD EPYC), summing to 24 s.", "Together these used 74 vCPU-minutes."]}}